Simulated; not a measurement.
{"material": "WGe₂ on AlGaN₂(000-1)", "family": "contacts to nitride semiconductors", "design": {"semiconductor": "AlGaN2", "face": "(000-1)", "contact": "WGe2"}, "name": "WGe₂ on AlGaN₂(000-1)", "semiconductor": "AlGaN2", "semiconductor_face": "(000-1)", "contact": "WGe2", "contact_structure": "MoSi₂ type", "contact_space_group": "I4/mmm", "spin": "none, so any magnetic order is left out", "terminating_element": null, "segregated_element": null, "method": "Periodic cells of alternating semiconductor and contact, each with two interfaces and its own orientation of the contact, which takes the strain. The learned potential PET-MAD chose each cell's endings and arrangement. Our DFT code then relaxed all but the semiconductor's middle in r²SCAN (PAW, 480 eV). A barrier joins r²SCAN's Fermi level to the bulk's HSE06 band edges through the electrostatic potential in that middle, with spin–orbit coupling in the valence edge. It is the named face's, and the interface energy is the mean of that face's and the opposite one's. The interface energy is against the bulk semiconductor and the strained contact, whose strain energy is the learned potential's, at the chemical potentials given, which are in the middle of any range that is left free, and against the pure element for any added atoms. That with no reservoir has each cell at the potentials that favour it least, of those that the two crystals allow with the difference between the two mixed elements held as given. A relaxation has settled once its forces are under 0.12 eV/Å and the next step promises under 0.03 eV, or once they are under 0.35 eV/Å and two steps have gained under 0.03 eV.", "check_against_measurements": {"summary": "This method failed its comparison with measurements on such contacts. Against published electron barriers of 13 contacts on GaN and AlN, it was 1.16 eV off (root mean square), though studies of n-type and p-type layers differ by more than that among themselves. Within one study, the difference between two contacts was 1.00 eV off, which is worse than the 0.42 eV of predicting none. AlGaN₂, BN, most compounds and interface energies are unchecked. That comparison came before the search was made to favour stoichiometric faces, and a rerun of most of its cases was still worse than predicting none. The calculated gaps of GaN and AlN are 3.15 and 5.61 eV, against a measured 3.43 (Liu et al., MRS Proceedings) and 6.02 (Physical Review B 82, 075208, 2010). So these values are this method's, and aren't known to be a real contact's.", "properties": {}}, "notes": ["with one cell, the barrier is that of the arrangement found, and another search could give a different one", "across this face the ordered alloy is a stack of pure planes, and each face is tried with only three of its four endings, so which parent compound's layer the contact meets, and a surplus of up to a plane, needn't be a preference", "on this polar face the barrier is rough, as the potential's slope in the semiconductor's middle is followed in a straight line to the face", "every interface is clean and at 0 K; the search lets the outer 3 to 4 Å of each crystal mix, which for a reactive metal can take up most or all of the contact, as that may be only 11 Å thick", "the search is short and can miss the lowest arrangement, and the barriers have no image lowering or band bending", "the k-mesh is shifted to leave out the zone's centre, so states at a band's very edge aren't sampled; a negative barrier means that the Fermi level lies in the band, and its size is rough", "VASP supplied the band edges' small steps from the k-mesh to the true extrema, and the spin–orbit shift", "the two mixed elements' chemical potentials differ as the energies of formation of AlN and GaN do, or as nearly as the contact allows", "in choosing the cells, any more or less N than a stoichiometric face has was priced at whichever end of the semiconductor's range of chemical potentials favours it least", "AlGaN₂ is an ordered crystal, which stands for the alloy with equal parts", "the search could add or remove outer atoms, so the element that meets the contact needn't be the one that usually ends this face"], "electron_barrier_eV": 1.25, "hole_barrier_eV": 2.94, "hse06_band_gap_eV": 4.18, "interface_energy_J_per_m2": 2.22, "interface_energy_with_no_reservoir_J_per_m2": 2.22, "values_are": "means over the cells", "cells_without_a_result": 0, "barrier_standard_error_eV": 0.27, "barrier_standard_error_is": "from the 0.27 eV by which such a contact's cells usually scatter", "chemical_potentials_against_the_elements_eV": {"Al": -2.6, "Ga": -0.65, "N": -0.65, "W": 0.13, "Ge": 0.13}, "cells": [{"contact_face": "(110)", "contact_strains_percent": [2.2, 1.7], "area_angstrom2": 60.0, "formula": "Al35Ga28Ge36N63W16", "electron_barrier_eV": 1.25, "hole_barrier_eV": 2.94, "interface_energy_J_per_m2": 2.22, "rough_electron_barrier_at_the_opposite_face_eV": 2.13, "k_mesh": [4, 4, 1], "largest_force_eV_per_angstrom": 0.075, "relaxation_settled": true, "thickest_mixed_layer_angstrom": 0.0, "contact_atoms": 52, "contact_atoms_over_3.6_angstrom_from_the_semiconductors": 36, "structure_from_the_learned_potential": {"lattice_angstrom": [[6.291, 5.448, 0.0], [-7.864, 2.724, 0.0], [-1.68, -1.967, 37.227]], "species": ["Ge", "Ge", "Ge", "Ge", "Ge", "Ge", "W", "W", "W", "W", "W", "Ge", "Ge", "Ge", "Ge", "Ge", "Ge", "W", "N", "Al", "Al", "Al", "Al", "Al", "Al", "Al", "N", "N", "N", "N", "N", "N", "Ga", "Ga", "Ga", "Ga", "Ga", "Ga", "N", "N", "N", "N", "N", "N", "N", "Ga", "Al", "Al", "Al", "Al", "Al", "Al", "Al", "N", "N", "N", "N", "N", "N", "N", "Ga", "Ga", "Ga", "Ga", "Ga", "Ga", "Ga", "N", "N", "N", "N", "N", "N", "N", "Al", "Al", "Al", "Al", "Al", "Al", "Al", "N", "N", "N", "N", "N", "N", "N", "Ga", "Ga", "Ga", "Ga", "Ga", "Ga", "Ga", "N", "N", "N", "N", "N", "N", "N", "Al", "Al", "Al", "Al", "Al", "Al", "Al", "N", "N", "N", "N", "N", "N", "N", "Ga", "Ga", "Ga", "Ga", "Ga", "Ga", "Ga", "N", "N", "N", "N", "N", "N", "N", "Al", "Al", "Al", "Al", "Al", "Al", "Al", "N", "N", "N", "N", "N", "N", "N", "Ge", "Ge", "Ge", "Ge", "Ge", "Ge", "W", "W", "Ge", "W", "Ge", "W", "Ge", "Ge", "Ge", "Ge", "Ge", "Ge", "Ge", "Ge", "Ge", "Ge", "W", "W", "W", "Ge", "Ge", "Ge", "Ge", "Ge", "Ge", "W", "W", "W"], "cartesian_positions_angstrom": [[-4.082, 4.706, -15.424], [-1.997, 6.51, -15.42], [1.126, 2.859, -15.369], [-0.919, 1.088, -15.36], [-3.581, 1.945, -15.349], [0.667, 5.631, -15.358], [-1.448, 3.789, -15.408], [3.239, 4.715, -15.419], [-6.179, 2.885, -15.382], [-3.052, 5.597, -13.277], [0.106, 1.984, -13.133], [-5.114, 3.753, -13.018], [2.226, 3.785, -13.056], [4.246, 5.526, -13.021], [-0.477, 4.701, -13.036], [-2.445, 2.93, -13.041], [-0.93, 7.453, -13.038], [1.693, 6.506, -13.113], [1.574, 6.348, -9.897], [-3.144, 5.452, -10.594], [-1.497, 2.7, -10.511], [3.117, 5.423, -10.487], [0.018, 0.07, -10.481], [-4.696, 2.7, -10.471], [-0.006, 5.473, -10.407], [1.506, 2.667, -10.512], [-1.574, 6.397, -9.942], [-3.113, 3.611, -9.964], [3.105, 3.602, -9.956], [-1.594, 0.889, -9.919], [0.005, 3.658, -9.877], [-6.256, 3.612, -9.863], [-3.132, 3.632, -7.963], [-1.585, 6.368, -7.939], [3.137, 3.615, -7.96], [-1.579, 0.902, -7.919], [0.003, 3.632, -7.895], [-6.281, 3.628, -7.894], [-0.012, 5.458, -7.28], [3.146, 5.428, -7.286], [-4.698, 2.726, -7.277], [-3.148, 5.444, -7.304], [-1.575, 2.719, -7.284], [-0.004, 0.003, -7.278], [1.575, 2.722, -7.271], [1.577, 6.355, -7.88], [-4.709, 2.726, -5.371], [-3.146, 5.446, -5.389], [-1.575, 2.723, -5.377], [-0.005, 5.45, -5.371], [-0.001, -0.001, -5.373], [1.577, 2.724, -5.37], [3.148, 5.439, -5.375], [-6.289, 3.629, -4.817], [3.149, 3.627, -4.815], [-3.142, 3.634, -4.815], [-1.577, 6.355, -4.817], [-1.574, 0.906, -4.817], [-0.001, 3.631, -4.818], [1.574, 6.353, -4.82], [-6.291, 3.632, -2.846], [3.145, 3.632, -2.846], [-3.145, 3.632, -2.846], [-1.573, 6.356, -2.846], [-1.573, 0.908, -2.846], [0.0, 3.632, -2.846], [1.573, 6.356, -2.846], [-4.718, 2.724, -2.178], [-3.145, 5.448, -2.178], [-1.573, 2.724, -2.178], [0.0, 5.448, -2.178], [0.0, 0.0, -2.178], [1.573, 2.724, -2.178], [3.145, 5.448, -2.178], [-4.718, 2.724, -0.286], [-3.145, 5.448, -0.286], [-1.573, 2.724, -0.286], [0.0, 5.448, -0.286], [0.0, 0.0, -0.286], [1.573, 2.724, -0.286], [3.145, 5.448, -0.286], [-6.291, 3.632, 0.286], [3.145, 3.632, 0.286], [-3.145, 3.632, 0.286], [-1.573, 6.356, 0.286], [-1.573, 0.908, 0.286], [0.0, 3.632, 0.286], [1.573, 6.356, 0.286], [-6.291, 3.632, 2.252], [3.145, 3.632, 2.252], [-3.145, 3.632, 2.252], [-1.573, 6.356, 2.252], [-1.573, 0.908, 2.252], [0.0, 3.632, 2.252], [1.573, 6.356, 2.252], [-4.718, 2.724, 2.919], [-3.145, 5.448, 2.919], [-1.573, 2.724, 2.919], [0.0, 5.448, 2.919], [0.0, 0.0, 2.919], [1.573, 2.724, 2.919], [3.145, 5.448, 2.919], [-4.717, 2.724, 4.804], [-3.146, 5.45, 4.805], [-1.571, 2.723, 4.801], [0.001, 5.447, 4.803], [0.003, 0.003, 4.803], [1.574, 2.726, 4.802], [3.146, 5.448, 4.803], [-6.289, 3.637, 5.397], [3.142, 3.633, 5.401], [-3.142, 3.63, 5.391], [-1.572, 6.358, 5.386], [-1.573, 0.908, 5.396], [-0.001, 3.628, 5.398], [1.574, 6.354, 5.392], [-3.14, 3.628, 7.335], [-1.571, 6.36, 7.328], [-1.573, 0.909, 7.343], [1.574, 6.354, 7.338], [-0.001, 3.623, 7.346], [-6.289, 3.647, 7.346], [3.137, 3.638, 7.353], [-4.718, 2.724, 8.011], [-0.002, 5.441, 8.008], [-3.146, 5.447, 7.998], [-7.861, 2.73, 8.018], [-1.573, 2.719, 8.053], [3.148, 5.458, 8.048], [1.567, 2.734, 8.068], [-4.713, 2.731, 9.879], [-3.124, 5.451, 9.861], [-0.025, 5.447, 9.874], [-1.552, 8.154, 9.886], [-1.582, 2.712, 9.931], [3.145, 5.461, 9.925], [1.576, 2.735, 9.96], [-3.169, 3.631, 10.472], [-1.574, 6.353, 10.465], [1.555, 6.353, 10.468], [-6.262, 3.637, 10.486], [-1.554, 0.9, 10.541], [-0.021, 3.64, 10.549], [3.164, 3.646, 10.487], [-3.033, 3.901, 12.455], [-0.485, 3.944, 12.467], [-6.418, 3.366, 12.462], [-1.102, 0.626, 12.464], [1.065, 6.42, 12.366], [3.667, 3.616, 12.381], [-1.569, 6.373, 12.634], [-4.716, 3.647, 14.805], [2.546, 3.65, 14.602], [4.725, 5.52, 14.934], [2.176, 6.359, 14.593], [0.002, 4.499, 14.932], [-0.514, 7.224, 14.878], [-2.617, 5.505, 14.874], [0.538, 1.845, 14.93], [-2.104, 2.718, 14.936], [-1.007, 3.681, 17.197], [-5.712, 2.75, 17.154], [3.665, 4.571, 17.132], [1.064, 5.439, 17.136], [-3.716, 4.538, 17.154], [-0.554, 0.883, 17.197], [-3.161, 1.859, 17.217], [-1.572, 6.371, 17.168], [1.596, 2.712, 17.212], [-2.588, 5.488, 19.506], [0.563, 1.856, 19.5], [2.126, 6.386, 19.513], [-0.548, 7.245, 19.504], [2.601, 3.622, 19.511], [-2.128, 2.706, 19.503], [-4.717, 3.645, 19.511], [4.722, 5.451, 19.505], [-0.0, 4.565, 19.505]]}, "structure_relaxed_in_r2scan": {"lattice_angstrom": [[6.291, 5.448, 0.0], [-7.864, 2.724, 0.0], [-1.651, -1.963, 37.185]], "species": ["Ge", "Ge", "Ge", "Ge", "Ge", "Ge", "W", "W", "W", "W", "W", "Ge", "Ge", "Ge", "Ge", "Ge", "Ge", "W", "N", "Al", "Al", "Al", "Al", "Al", "Al", "Al", "N", "N", "N", "N", "N", "N", "Ga", "Ga", "Ga", "Ga", "Ga", "Ga", "N", "N", "N", "N", "N", "N", "N", "Ga", "Al", "Al", "Al", "Al", "Al", "Al", "Al", "N", "N", "N", "N", "N", "N", "N", "Ga", "Ga", "Ga", "Ga", "Ga", "Ga", "Ga", "N", "N", "N", "N", "N", "N", "N", "Al", "Al", "Al", "Al", "Al", "Al", "Al", "N", "N", "N", "N", "N", "N", "N", "Ga", "Ga", "Ga", "Ga", "Ga", "Ga", "Ga", "N", "N", "N", "N", "N", "N", "N", "Al", "Al", "Al", "Al", "Al", "Al", "Al", "N", "N", "N", "N", "N", "N", "N", "Ga", "Ga", "Ga", "Ga", "Ga", "Ga", "Ga", "N", "N", "N", "N", "N", "N", "N", "Al", "Al", "Al", "Al", "Al", "Al", "Al", "N", "N", "N", "N", "N", "N", "N", "Ge", "Ge", "Ge", "Ge", "Ge", "Ge", "W", "W", "Ge", "W", "Ge", "W", "Ge", "Ge", "Ge", "Ge", "Ge", "Ge", "Ge", "Ge", "Ge", "Ge", "W", "W", "W", "Ge", "Ge", "Ge", "Ge", "Ge", "Ge", "W", "W", "W"], "cartesian_positions_angstrom": [[-4.117, 4.686, -15.416], [-2.015, 6.511, -15.408], [1.123, 2.856, -15.319], [-0.937, 1.071, -15.328], [-3.601, 1.939, -15.337], [0.626, 5.616, -15.31], [-1.462, 3.775, -15.403], [3.222, 4.707, -15.436], [-6.195, 2.87, -15.397], [-3.078, 5.571, -13.305], [0.093, 1.989, -13.099], [-5.158, 3.783, -12.973], [2.218, 3.799, -12.982], [4.238, 5.494, -13.008], [-0.545, 4.666, -12.908], [-2.508, 2.906, -13.025], [-0.912, 7.428, -12.999], [1.681, 6.498, -13.104], [1.578, 6.352, -9.855], [-3.142, 5.46, -10.619], [-1.492, 2.71, -10.527], [3.112, 5.43, -10.498], [0.03, 0.086, -10.51], [-4.701, 2.698, -10.479], [0.009, 5.477, -10.432], [1.489, 2.674, -10.529], [-1.568, 6.408, -9.942], [-3.112, 3.617, -9.955], [3.106, 3.604, -9.946], [-1.592, 0.894, -9.914], [0.005, 3.668, -9.849], [-6.252, 3.621, -9.85], [-3.131, 3.633, -7.983], [-1.579, 6.374, -7.967], [3.136, 3.617, -7.98], [-1.578, 0.904, -7.943], [0.005, 3.64, -7.907], [-6.277, 3.631, -7.91], [-0.012, 5.464, -7.264], [3.152, 5.429, -7.273], [-4.696, 2.731, -7.262], [-3.144, 5.448, -7.301], [-1.574, 2.721, -7.276], [-0.002, 0.005, -7.272], [1.577, 2.725, -7.258], [1.58, 6.358, -7.89], [-4.709, 2.728, -5.376], [-3.144, 5.448, -5.4], [-1.575, 2.724, -5.385], [-0.005, 5.454, -5.376], [-0.001, 0.0, -5.382], [1.577, 2.726, -5.375], [3.15, 5.44, -5.382], [-6.289, 3.631, -4.802], [3.151, 3.629, -4.801], [-3.141, 3.637, -4.802], [-1.577, 6.358, -4.803], [-1.573, 0.909, -4.802], [-0.001, 3.634, -4.803], [1.576, 6.355, -4.804], [-6.291, 3.632, -2.846], [3.145, 3.632, -2.846], [-3.145, 3.632, -2.846], [-1.573, 6.356, -2.846], [-1.573, 0.908, -2.846], [0.0, 3.632, -2.846], [1.573, 6.356, -2.846], [-4.718, 2.724, -2.178], [-3.145, 5.448, -2.178], [-1.573, 2.724, -2.178], [0.0, 5.448, -2.178], [0.0, 0.0, -2.178], [1.573, 2.724, -2.178], [3.145, 5.448, -2.178], [-4.718, 2.724, -0.286], [-3.145, 5.448, -0.286], [-1.573, 2.724, -0.286], [0.0, 5.448, -0.286], [0.0, 0.0, -0.286], [1.573, 2.724, -0.286], [3.145, 5.448, -0.286], [-6.291, 3.632, 0.286], [3.145, 3.632, 0.286], [-3.145, 3.632, 0.286], [-1.573, 6.356, 0.286], [-1.573, 0.908, 0.286], [0.0, 3.632, 0.286], [1.573, 6.356, 0.286], [-6.291, 3.632, 2.252], [3.145, 3.632, 2.252], [-3.145, 3.632, 2.252], [-1.573, 6.356, 2.252], [-1.573, 0.908, 2.252], [0.0, 3.632, 2.252], [1.573, 6.356, 2.252], [-4.718, 2.724, 2.919], [-3.145, 5.448, 2.919], [-1.573, 2.724, 2.919], [0.0, 5.448, 2.919], [0.0, 0.0, 2.919], [1.573, 2.724, 2.919], [3.145, 5.448, 2.919], [-4.718, 2.724, 4.81], [-3.148, 5.449, 4.812], [-1.573, 2.723, 4.805], [-0.001, 5.445, 4.811], [0.002, 0.003, 4.809], [1.572, 2.725, 4.808], [3.144, 5.448, 4.809], [-6.289, 3.637, 5.393], [3.139, 3.634, 5.396], [-3.142, 3.629, 5.385], [-1.573, 6.359, 5.38], [-1.574, 0.91, 5.39], [-0.002, 3.626, 5.394], [1.573, 6.355, 5.387], [-3.141, 3.625, 7.34], [-1.573, 6.36, 7.334], [-1.571, 0.912, 7.346], [1.572, 6.352, 7.343], [-0.003, 3.618, 7.354], [-6.288, 3.647, 7.353], [3.133, 3.637, 7.359], [-4.718, 2.722, 8.001], [-0.004, 5.436, 7.985], [-3.149, 5.444, 7.976], [-7.86, 2.732, 8.001], [-1.577, 2.719, 8.048], [3.151, 5.459, 8.024], [1.566, 2.73, 8.064], [-4.719, 2.725, 9.884], [-3.127, 5.459, 9.856], [-0.042, 5.444, 9.871], [-1.561, 8.147, 9.89], [-1.585, 2.713, 9.949], [3.147, 5.468, 9.917], [1.57, 2.735, 9.979], [-3.178, 3.642, 10.46], [-1.58, 6.353, 10.396], [1.546, 6.343, 10.431], [-6.264, 3.626, 10.478], [-1.554, 0.899, 10.528], [-0.022, 3.639, 10.532], [3.168, 3.655, 10.453], [-3.023, 3.936, 12.435], [-0.517, 3.854, 12.469], [-6.41, 3.323, 12.447], [-1.061, 0.718, 12.472], [1.043, 6.276, 12.338], [3.711, 3.76, 12.346], [-1.564, 6.355, 12.632], [-4.71, 3.637, 14.718], [2.546, 3.638, 14.542], [4.723, 5.531, 14.917], [2.184, 6.357, 14.56], [0.01, 4.466, 14.913], [-0.509, 7.214, 14.841], [-2.627, 5.506, 14.838], [0.547, 1.857, 14.901], [-2.11, 2.693, 14.906], [-1.005, 3.665, 17.161], [-5.71, 2.747, 17.113], [3.661, 4.562, 17.101], [1.073, 5.434, 17.105], [-3.711, 4.527, 17.112], [-0.555, 0.884, 17.162], [-3.161, 1.862, 17.195], [-1.565, 6.356, 17.121], [1.602, 2.693, 17.19], [-2.584, 5.476, 19.468], [0.564, 1.848, 19.477], [2.131, 6.382, 19.497], [-0.546, 7.248, 19.459], [2.61, 3.613, 19.49], [-2.12, 2.699, 19.486], [-4.712, 3.636, 19.476], [4.732, 5.438, 19.456], [0.004, 4.558, 19.465]]}}], "run_times": ["structure search with the learned potential PET-MAD (178 atoms): 565 s on 16 vCPUs (Intel Xeon).", "r²SCAN relaxation in our DFT code (178 atoms): 200 s on 16 vCPUs (Intel Xeon).", "r²SCAN single point in our DFT code (178 atoms): 1,269 s on 16 vCPUs (Intel Xeon)."]}